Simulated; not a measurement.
{"formula": "In2Ga4Al", "space_group": "Cmmm", "property": "orbital make-up of the electronic states", "method": {"name": "r²SCAN, with Löwdin's projections of the states", "program": "our DFT code", "known_error": "In our tests on 61 crystals, our DFT code and VASP agreed within 0.05 eV on a centre and 1 point on a share nine times in ten, but another choice of orbitals often changes a share by 10 to 60% of itself, and typically moves a centre by 0.1 eV, or by 0.3 for an early metal's d and 0.7 for a metal's p."}, "notes": ["Our DFT code projects the states on free atoms' orbitals, made orthogonal by Löwdin's method, and our own script averages over energy, so counts and shares are approximate.", "A shell's centre is the mean energy of the middle 80% of its filled states, over all its element's atoms, and its marks are the means around their 10% and 90% points. Its count includes its share of the bonds, so a formally empty shell has one too.", "Energies are from the Fermi level, and states are counted down to −17 eV. A shell may have gaps between its marks, so its centre is a mean and needn't be a level. Weight in a distant band can pull a mark far out, and the centre too.", "Densities of states are of both spins, and are converged to about 5%, except beside narrow peaks and in dips. Those at the Fermi level are averaged over about 0.1 eV, so beside a steep edge they take in its tail.", "The rest of the states lies in shells that aren't named, such as most elements' outer s, or in no orbital, as between the atoms.", "These states are calculated without spin–orbit coupling, which would split In 5p."], "values": {"filled_shells": {"In 5s": {"electrons_per_atom": 1.2, "centre_eV": -4.76, "lower_mark_eV": -8.7, "upper_mark_eV": -1.2}, "In 5p": {"electrons_per_atom": 1.7, "centre_eV": -3.67, "lower_mark_eV": -8.3, "upper_mark_eV": -0.5}, "Ga 4s": {"electrons_per_atom": 1.3, "centre_eV": -5.13, "lower_mark_eV": -9.8, "upper_mark_eV": -1.0}, "Ga 4p": {"electrons_per_atom": 1.8, "centre_eV": -4.3, "lower_mark_eV": -9.1, "upper_mark_eV": -0.7}, "Al 3p": {"electrons_per_atom": 1.9, "centre_eV": -4.81, "lower_mark_eV": -9.7, "upper_mark_eV": -0.8}}, "states_at_the_fermi_level_per_eV_per_atom": 0.39, "mean_states_per_eV_per_atom_in_ranges_from_the_fermi_level": {"−1.5 to 0 eV": 0.39, "−0.3 to 0 eV": 0.4, "0 to 0.3 eV": 0.4, "0 to 1.5 eV": 0.4}, "shares_at_the_fermi_level_percent": {"Ga 4p": 37, "In 5p": 23, "Ga 4s": 17, "Al 3p": 8, "In 5s": 8, "the rest": 7}, "states_at_the_fermi_level_per_eV_per_atom_of_its_element": {"In 5s": 0.11, "In 5p": 0.31, "Ga 4s": 0.12, "Ga 4p": 0.26, "Al 3p": 0.23}}, "structure": {"cell": {"a": 3.088, "b": 30.169, "c": 3.022}, "sites": [["In", "4i", 0, 0.2021, 0], ["Ga", "4i", 0, 0.0602, 0], ["Ga", "4j", 0, 0.3758, 0.5], ["Al", "2c", 0.5, 0, 0.5]], "relaxed_in": "r²SCAN", "starting_structure": "a calculated one from the Alexandria database"}, "ground_state": {"method": "r²SCAN", "program": "our DFT code", "energy_above_hull_meV_per_atom": 109, "magnetic_order": "none"}, "notes_on_the_results": {"notes": ["Within 1.5 eV of the Fermi level the density of states, per eV and atom and averaged over about 0.1 eV, is highest (0.43) at +1.15 eV. Within 1.5 eV of the Fermi level it is lowest (0.34) at −1.15 eV."]}, "run_times": {"this_property": ["Our DFT code, r²SCAN single point with density of states (7 atoms, 12×12×12 k-mesh, 9,702-point k-mesh for the density of states): 71 s on 16 vCPUs (AMD EPYC)."]}}